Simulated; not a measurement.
{"formula": "CsAlW2O8", "space_group": "P-3m1", "property": "band gap", "method": {"name": "HSE06, without phonons or spin–orbit coupling, but for the values that name the coupling", "program": "dft"}, "notes": ["The change that spin–orbit coupling makes to the gap is from HSE06 made self-consistent with it."], "structure": {"cell": {"a": 5.596, "c": 8.099}, "sites": [["Cs", "1a", 0, 0, 0], ["Al", "1b", 0, 0, 0.5], ["W", "2d", "1/3", "2/3", 0.2967], ["O", "2d", "1/3", "2/3", 0.0818], ["O", "6i", 0.158, 0.842, 0.3638]], "relaxed_in": "r²SCAN", "starting_structure": "a calculated one from the Open Quantum Materials Database"}, "values": {"band_gap_eV": 6.3, "gap_type": "direct", "valence_top_at": "Γ", "conduction_bottom_at": "Γ", "least_direct_gap_eV": 6.3, "band_gap_with_spin_orbit_eV": 6.28, "least_direct_gap_with_spin_orbit_eV": 6.28}, "ground_state": {"method": "r²SCAN", "program": "dft", "energy_above_hull_meV_per_atom": 23, "band_gap_eV": 5.21, "band_gap_with_spin_orbit_eV": 5.17, "magnetic_order": "none"}, "notes_on_the_results": {"on_the_method": {"known_error": "In our tests on 35 oxides of early transition metals to which it gave over 4 eV, HSE06's gap was always wider than the measured one, mostly an edge of absorption, by 1.0 eV on average."}}, "run_times": {"this_property": ["HSE06 single point with band energies (12 atoms, 36 k-points, bands at 4 k-points): 42 s on 16 vCPUs (Intel Xeon).", "HSE06 single point (12 atoms, 18 k-points): 10 s on 16 vCPUs (Intel Xeon).", "HSE06+SOC single point (12 atoms, 18 k-points): 21 s on 16 vCPUs (AMD EPYC).", "Together these used 19 vCPU-minutes."]}}